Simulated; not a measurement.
{"formula": "CsCeF5", "space_group": "Immm", "property": "orbital make-up of the electronic states", "method": {"name": "r²SCAN, with Löwdin's projections of the states", "program": "our DFT code", "known_error": "In our tests on 61 crystals, our DFT code and VASP agreed within 0.05 eV on a centre and 1 point on a share nine times in ten, but another choice of orbitals often changes a share by 10 to 60% of itself, and typically moves a centre by 0.1 eV, or by 0.3 for an early metal's d and 0.7 for a metal's p."}, "notes": ["Our DFT code projects the states on free atoms' orbitals, made orthogonal by Löwdin's method, and our own script averages over energy, so counts and shares are approximate.", "A shell's centre is the mean energy of the middle 80% of its filled states, over all its element's atoms, and its marks are the means around their 10% and 90% points. Its count includes its share of the bonds, so a formally empty shell has one too.", "What a shell has below the lowest energy that is counted, as in the 2s bands of N, O and F, is left out, so its count can be short.", "Energies are from the valence-band top, and states are counted down to −12 eV, or −17 for Cs 5p. A shell may have gaps between its marks, so its centre is a mean and needn't be a level. Weight in a distant band can pull a mark far out, and the centre too.", "The shares of the highest filled and the lowest empty state are means over any states that are degenerate with them. Those within 0.3 eV can differ, since a flatter band nearby can outweigh that state.", "The rest of the states lies in shells that aren't named, such as most elements' outer s, or in no orbital, as between the atoms. Most metals' empty p shells aren't projected on, so their neighbours' counts and shares take in part of that weight.", "The empty d shell of Cs isn't projected on, so the other atoms' shares take in part of that weight.", "The d shell of Ce is wide enough to take in part of the neighbours' states, so its weight in the filled states can be too high.", "These states are calculated without spin–orbit coupling, which would split Ce 4f and Cs 5p.", "The remaining notes are on the crystal's structure and ground state.", "The gap of a halide in r²SCAN is typically 25 to 35% too narrow, by our tests."], "structure": {"cell": {"a": 4.584, "b": 8.248, "c": 10.1}, "sites": [["Cs", "2a", 0, 0, 0], ["Ce", "2c", 0.5, 0.5, 0], ["F", "2d", 0.5, 0, 0.5], ["F", "4h", 0, 0.259, 0.5], ["F", "4i", 0, 0, 0.2922]], "relaxed_in": "r²SCAN", "starting_structure": "a calculated one from the Alexandria database"}, "values": {"filled_shells": {"Cs 5p": {"electrons_per_atom": 6.0, "centre_eV": -4.0, "lower_mark_eV": -4.1, "upper_mark_eV": -2.9}, "Ce 5d": {"electrons_per_atom": 1.1, "centre_eV": -1.85, "lower_mark_eV": -2.7, "upper_mark_eV": -1.2}, "Ce 4f": {"electrons_per_atom": 0.8, "centre_eV": -0.81, "lower_mark_eV": -1.6, "upper_mark_eV": -0.2}, "F 2p": {"electrons_per_atom": 5.5, "centre_eV": -1.11, "lower_mark_eV": -2.2, "upper_mark_eV": -0.3}}, "shares_within_0.3_eV_of_the_valence_band_top_percent": {"F 2p": 83, "Ce 4f": 7, "the rest": 9}, "shares_within_0.3_eV_of_the_conduction_band_bottom_percent": {"Ce 4f": 97, "F 2p": 2}, "shares_of_the_highest_filled_state_percent": {"F 2p": 80, "Ce 4f": 8, "the rest": 12}, "shares_of_the_lowest_empty_state_percent": {"Ce 4f": 100}}, "ground_state": {"method": "r²SCAN", "program": "our DFT code", "energy_above_hull_meV_per_atom": 94, "magnetic_order": "none"}, "notes_on_the_results": {"notes": ["The highest energy at which Cs 5p holds most of the states is −3.83 eV, and the next band begins 0.60 eV above that.", "The remaining notes are on the crystal's structure and ground state.", "The crystal lies 94 meV per atom above another structure of this formula, a measured one (COD 2239415) in space group P2_1/c."]}, "run_times": {"this_property": ["Our DFT code, r²SCAN single point with density of states (7 atoms, 6×6×6 k-mesh, 14×14×14 k-mesh for the density of states): 22 s on 16 vCPUs (Intel Xeon)."]}}